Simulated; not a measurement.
{"material": "amorphous Si₆₀Al₄₀ oxynitride with 5% N", "nominal_atomic_percent": {"Al": 14.51, "N": 3.19, "O": 60.53, "Si": 21.77}, "how_its_cells_were_made": "The learned potential PET-MAD-S 1.6 cooled 6 melts of about 102 atoms (starting temperature 3300 to 4300 K) at 74 to 95 K/ps, with its pressure corrected to DFT's, to 45% of their starting temperature, and then to 300 K in a few ps. VASP, in r²SCAN+rVV10 without spin, then relaxed each glass's atoms and volume at 0 K. Springs kept the hot anions from pairing. So fast a quench leaves more disorder than a real glass has, and the composition may really crystallise or unmix.", "cell": "Number 5 of 6. One cell's values scatter about the glass's.", "atoms_in_the_cell": {"Al": 15, "N": 3, "O": 62, "Si": 22}, "structure": {"method": "A learned potential's quench, last relaxed in r²SCAN+rVV10 by our DFT code.", "cubic_cell_side_angstrom": 11.177, "positions_angstrom": {"Al": [[2.97, 2.87, 0.54], [7.74, 2.57, 1.32], [3.87, 1.23, 2.43], [9.91, 4.27, 10.77], [9.85, 3.99, 7.68], [3.49, 5.21, 2.52], [5.75, 3.8, 3.59], [4.83, 0.3, 7.26], [7.92, 8.71, 9.32], [8.56, 8.54, 0.81], [3.13, 7.45, 0.21], [10.35, 4.27, 2.21], [0.38, 6.72, 6.58], [4.93, 7.24, 3.18], [3.79, 3.24, 8.38]], "N": [[1.61, 2.33, 10.72], [6.57, 0.5, 6.65], [8.76, 5.41, 9.93]], "O": [[4.76, 2.53, 3.11], [7.43, 7.62, 10.79], [9.2, 0.62, 7.28], [5.93, 5.46, 10.8], [8.83, 7.65, 4.44], [4.12, 1.79, 7.56], [0.95, 10.97, 11.06], [4.66, 10.65, 5.41], [2.16, 10.45, 4.41], [11.07, 5.11, 0.74], [6.31, 5.72, 6.27], [8.31, 9.24, 2.34], [6.64, 6.61, 8.64], [10.68, 3.57, 9.32], [7.46, 0.77, 9.29], [4.83, 4.61, 8.06], [2.48, 8.78, 8.42], [10.99, 6.22, 5.05], [0.09, 6.54, 9.87], [8.28, 9.83, 10.73], [7.43, 3.04, 3.02], [8.59, 5.11, 5.17], [3.86, 6.84, 1.78], [7.83, 0.95, 0.8], [6.68, 0.79, 4.04], [4.0, 8.41, 4.09], [4.34, 7.14, 7.53], [10.02, 7.65, 0.72], [3.11, 6.57, 9.84], [7.63, 9.71, 8.01], [0.46, 8.46, 6.67], [0.53, 1.24, 8.7], [1.5, 7.32, 0.81], [6.58, 7.53, 3.05], [0.06, 3.18, 3.2], [4.23, 3.22, 10.18], [4.99, 5.37, 3.49], [9.83, 0.61, 10.3], [2.32, 4.45, 3.52], [3.81, 8.96, 10.73], [8.11, 3.92, 7.41], [3.89, 4.3, 1.06], [8.92, 1.9, 4.96], [2.34, 2.24, 2.26], [10.61, 2.82, 6.68], [1.85, 6.32, 7.4], [9.27, 3.41, 0.99], [6.61, 3.36, 5.21], [0.12, 9.94, 8.78], [1.82, 10.85, 6.84], [10.32, 5.73, 7.63], [1.91, 1.89, 4.8], [11.02, 0.47, 5.39], [9.28, 7.86, 8.75], [4.19, 10.79, 2.87], [2.91, 0.01, 9.56], [6.31, 3.22, 0.66], [9.56, 5.61, 2.89], [2.05, 3.52, 8.33], [4.79, 10.09, 8.33], [3.57, 1.08, 0.63], [7.04, 9.51, 4.74]], "Si": [[0.03, 0.07, 9.71], [3.7, 9.98, 4.16], [1.14, 9.55, 7.58], [5.48, 5.99, 7.64], [3.62, 9.76, 9.36], [7.71, 8.5, 3.64], [8.28, 0.29, 10.61], [5.19, 4.08, 11.14], [1.62, 2.98, 3.55], [1.46, 0.39, 5.37], [7.22, 6.14, 10.1], [7.44, 4.57, 6.12], [0.1, 6.76, 0.33], [9.98, 1.46, 6.13], [2.26, 0.73, 10.85], [0.99, 2.72, 9.2], [9.53, 6.19, 4.38], [7.48, 2.13, 4.4], [2.91, 7.03, 8.32], [6.34, 10.87, 5.2], [7.73, 0.11, 7.79], [9.87, 6.45, 9.06]]}}, "density": {"method": "The volume that VASP's r²SCAN+rVV10 gave after the learned potential's quench.", "known_error": "It was 4% from the measured density (root mean square) in 45 oxide glasses and dense films.", "g_per_cm3": 2.45}, "thermal_conductivity": {"method": "Calculated by the harmonic theory of Allen and Feldman, in r²SCAN+rVV10 without spin, by our plane-wave PAW DFT code. That relaxed the cell's atoms again at its volume, to 0.003 eV/Å, and found its force constants by perturbation theory, at 500 eV and Γ. They were interpolated to 4×4×4 wavevectors, with the long-ranged forces of the Born charges. A mode's diffusivity sums its couplings to the others by the heat flux, and we gave that sum's delta function a Gaussian's standard deviation of 1.5 meV, which is four spacings of the lower half of the modes. The modes have Bose–Einstein statistics, and the structure is frozen at every temperature. Anharmonicity, the long free paths of sound waves, any electrons' heat and a film's interfaces are left out.", "known_error": "It usually reads low, and it failed its check on films. For about 55 bulk oxide glasses at room temperature, it gave a median 0.8 of the measured value, and 0.65 to 1.1 for eight in ten. About a quarter of those were measured as diffusivities, which we multiplied by our own heat capacities. For 19 oxide and nitride films the median was 0.8 too, but that range was 0.5 to 1.6, and it predicted the changes between one laboratory's films no better than assuming none. In–Zn and In–Ga–Zn oxides read 0.45 to 0.75, and no oxide of Hf or Zr could be checked. Other temperatures are nearly unchecked, and the cold values can be much lower still, as Si₃N₄'s was at 100 K.", "at_300_k_w_per_m_k": 0.89, "along_x_y_and_z_at_300_k_w_per_m_k": [0.916, 0.937, 0.819], "by_temperature_w_per_m_k": {"100 K": 0.404, "150 K": 0.585, "200 K": 0.718, "250 K": 0.816, "300 K": 0.89, "400 K": 0.992, "500 K": 1.05, "600 K": 1.1}}, "dielectric_response": {"method": "Perturbation theory in r²SCAN+rVV10 by our DFT code, on a shifted 2×2×2 mesh, with the ions' part from the harmonic modes at Γ. One soft mode can dominate that part in a cell.", "known_error": "These weren't themselves checked against measurements. In 356 oxide cells both constants were a median 2% above those of a method in VASP, whose static constant erred by about 25% against measured oxides. That one was 1.6 to 1.8 times too high for five of nine films with much La or Zr, and only 0.4 to 0.6 of the four highest measured constants, those of Nb₂O₅, SrTa₂O₆, LaLuO₃ and a bismuth borate.", "electronic_dielectric_constant": 2.37, "static_dielectric_constant": 4.91, "mean_born_charges_e": {"Al": 2.66, "N": -1.94, "O": -1.66, "Si": 3.12}}, "run_times": ["r²SCAN+rVV10 relaxation, perturbation theory with a field and Allen–Feldman sums in our DFT code (102 atoms): 517 s on 16 vCPUs (AMD EPYC)."]}